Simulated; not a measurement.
{"material": "amorphous SiO₂/largely crystalline HfO₂ with an oxide layer of 50% Dy and 50% Ra, at 3.6×10¹⁴ cations/cm²", "family": "thinner and thicker dipole layers between amorphous silica and largely crystalline hafnia", "design": {"dopant": "Ra", "codopant": "Dy", "share": 50, "cations": 4}, "added_cations_1e14_per_cm2": {"Dy": 1.81, "Ra": 1.81}, "method": "Learned potentials made this structure. NEP89 quenched the two films, and PET-MAD relaxed them, and then, with every mass set to 25 u, melted the middle of the stack at 5000 K, held it at 3200 K for 4.5 ps, cooled it to 1400 K in 9 ps and then to 100 K, and relaxed it. r²SCAN in our DFT code at 500 eV (PAW, Γ point, dipole correction) then relaxed it for up to 12 steps, towards 0.12 eV/Å. Atoms tagged 0 stayed where the potentials put them, and those tagged 2 moved as one body. The undoped stacks' and crystalline oxides' values were calculated beforehand in our DFT code, with the same PAW files. A threshold shift is the vacuum step of a blank, which is the same stack with a layer of HfO₂, less this stack's. The learned potential is poor for open 4f shells, so it melted Y in place of Dy, and only the DFT relaxation tells the two apart. There Dy is trivalent, with its 4f electrons held in the core, so their levels are left out of the gap. The blank's layer has as many cations as this one. What HSE06 adds to the blank is taken from a blank with eight. No cell was tested for whether bonds still join the silica to the hafnia.", "check_against_measurements": "At this dose the method failed its check. With La, Al and Y, mean shifts from the blank were 0.165 V off, where predicting no shift gives 0.166, though the three came out in the measured order. From the stack with no layer, which wasn't the check's zero, they were 0.05 V off. The measured values were interpolated or scaled from other doses, and the other elements and quantities are unchecked at this one. Measured with Dy alone, in other stacks: about −0.25 V from a 1 nm cap, of which an unknown share reached the interface (Van Elshocht et al., Journal of Vacuum Science and Technology B 27, 209, 2009). No measured shift was compared for Ra.", "limits": "There is no silicon channel, gate metal or fixed charge, and the layer was put at the interface by hand. The potentials have no explicit long-range electrostatics. PET-MAD's energies favour large dipoles more than r²SCAN's do, so it probably exaggerates differences between layers. The slab's free faces can set its gap. The melt's height is fixed by an assumed volume for each oxide, which the added thickness mostly repeats.", "note": "This is one small glass. Its step scatters from glass to glass by 0.6 to 1.2 V, depending on the layer, so only the mean of many is a prediction. A state's shares are as our DFT code divides it among the atoms, and another division would give other shares.", "caution": "Some of these results are doubtful; see the notes after them.", "zero_of_the_shifts": "The blank only adds HfO₂ to HfO₂, which should shift nothing, yet its vacuum step lies 0.21 ± 0.05 V from that of the stack with no layer, for an unknown cause. So the zero of these shifts is unsure by about that much, and those from the blank were mostly more negative than the measured ones.", "threshold_shift_of_all_cells_V": {"mean": -0.518, "standard_error": 0.079, "cells": 128, "mean_from_the_stack_with_no_layer": -0.305}, "r2SCAN": {"vacuum_step_hafnia_less_silica_eV": -0.503, "slab_gap_eV": 4.15, "highest_filled_state_shares": {"O": 0.93, "Si": 0.0, "Hf": 0.05, "Ra": 0.01, "Dy": 0.0}, "lowest_empty_state_shares": {"O": 0.59, "Si": 0.09, "Hf": 0.18, "Ra": 0.06, "Dy": 0.08}, "threshold_shift_V": -1.093, "largest_force_left_eV_per_angstrom": 0.079, "dopants": {"Dy": {"effective_coordination_number": 5.14, "oxygen_bond_angstrom": 2.246, "share_of_its_oxygens_on_Si": 0.45, "share_of_its_oxygens_on_Hf": 0.91}, "Ra": {"effective_coordination_number": 5.33, "oxygen_bond_angstrom": 2.797, "share_of_its_oxygens_on_Si": 0.09, "share_of_its_oxygens_on_Hf": 1.0}}, "Si_O_Si_bridges": 43, "oxygens_on_one_Si": 10, "O_O_bonds": 0}, "structure_from_the_learned_potentials": {"cell_angstrom": [10.5, 10.5, 28.0], "elements": "O O Si O O O O O O Si Si O Si Si Si O O O Si O O O Si O O O Si Si O O Si O O O Si O Si O O Si O O O O O Si O Si O Si Si O O Si Si Si O O O O O Si O O O O Si Si O O O O Hf O O Hf Hf O O Hf O O O Hf O O O O O O O O O Hf O O O Hf Hf O O Hf O Hf O O Hf O Hf O Hf O O O Hf O Hf Hf O O O O O Hf Hf O Hf Hf Hf Hf O O O O O O Hf O O O O Hf O O O Ra Ra O Dy O O Dy O", "tags": "011110111000001011111011111000010110111000100010011000110110111011010101211221211111222112112222112221111222212121111222221121121111112211222222111111111", "positions_angstrom": [[4.499, 5.243, 7.998], [2.089, 2.881, 9.736], [9.468, 2.228, 13.379], [8.54, 6.345, 13.201], [5.99, 7.587, 12.37], [5.368, 9.921, 7.828], [0.064, 5.051, 11.903], [8.584, 0.39, 10.088], [0.36, 2.749, 14.01], [0.792, 3.009, 8.648], [7.914, 2.068, 6.374], [8.447, 5.785, 8.507], [2.76, 0.124, 5.634], [0.438, 2.083, 5.863], [7.675, 5.552, 9.9], [2.792, 8.955, 5.22], [3.594, 8.536, 13.576], [1.234, 7.968, 14.08], [1.369, 5.081, 12.851], [8.327, 4.63, 11.025], [8.341, 9.445, 12.352], [0.823, 3.657, 5.479], [6.183, 7.801, 10.794], [5.736, 1.22, 9.763], [7.573, 7.061, 10.423], [6.811, 1.105, 11.983], [2.094, 10.18, 10.743], [3.788, 9.513, 8.021], [1.086, 4.467, 7.929], [6.609, 2.054, 5.369], [2.963, 7.455, 6.051], [4.968, 7.131, 9.923], [4.731, 3.863, 5.744], [4.328, 2.495, 11.49], [4.798, 5.543, 9.533], [4.02, 1.155, 5.215], [3.065, 3.418, 10.926], [1.882, 8.744, 11.528], [6.536, 9.35, 10.446], [8.201, 5.135, 7.05], [9.337, 1.757, 5.621], [6.716, 5.608, 6.481], [9.787, 1.542, 11.981], [8.079, 3.522, 7.078], [2.84, 0.066, 7.253], [6.01, 0.874, 8.243], [6.237, 4.842, 9.748], [5.057, 2.26, 5.901], [9.622, 5.495, 6.28], [9.96, 1.172, 10.397], [5.311, 1.214, 11.298], [3.342, 8.028, 7.528], [1.396, 0.926, 5.173], [5.08, 5.308, 6.468], [2.247, 7.881, 12.828], [9.013, 5.022, 12.419], [7.493, 1.018, 7.564], [0.678, 0.165, 10.052], [8.812, 1.377, 14.602], [1.676, 6.366, 6.068], [3.689, 4.827, 10.45], [4.665, 9.809, 13.468], [10.041, 2.592, 9.595], [4.261, 6.503, 5.67], [3.233, 9.844, 9.589], [0.703, 5.299, 14.315], [0.707, 5.04, 6.417], [7.594, 10.326, 11.224], [0.707, 1.94, 7.445], [2.244, 0.823, 11.906], [5.08, 1.998, 7.514], [4.654, 10.367, 11.943], [9.223, 4.676, 21.288], [9.596, 7.267, 18.236], [6.865, 7.474, 17.845], [3.971, 2.089, 22.393], [7.471, 2.09, 22.395], [3.836, 9.922, 17.073], [5.72, 6.038, 22.768], [0.505, 1.689, 18.727], [5.68, 9.834, 19.181], [2.389, 6.302, 12.492], [2.255, 3.711, 12.381], [7.945, 5.781, 17.963], [0.467, 8.812, 21.012], [9.224, 3.234, 22.817], [3.971, 8.811, 21.009], [6.367, 4.7, 18.997], [3.829, 0.461, 14.308], [3.975, 6.09, 20.81], [0.685, 8.583, 16.491], [9.268, 4.819, 19.152], [7.466, 8.81, 21.01], [9.216, 9.924, 21.295], [7.469, 6.092, 20.81], [9.217, 0.79, 22.767], [2.814, 2.803, 15.284], [9.615, 10.289, 15.692], [5.719, 9.928, 21.298], [7.476, 3.561, 21.001], [2.22, 3.231, 22.811], [0.48, 8.936, 18.512], [2.68, 2.105, 18.196], [2.507, 3.816, 17.066], [8.905, 5.824, 16.098], [0.472, 6.092, 20.808], [5.724, 4.678, 21.286], [5.72, 0.793, 22.774], [0.468, 7.335, 22.398], [9.222, 9.688, 19.256], [3.97, 7.336, 22.398], [0.18, 0.308, 17.365], [9.215, 8.48, 22.822], [1.735, 7.465, 18.851], [2.101, 1.713, 13.758], [9.106, 2.056, 18.994], [7.294, 2.846, 18.832], [0.47, 2.088, 22.392], [2.219, 6.036, 22.764], [3.974, 3.56, 21.0], [2.22, 0.789, 22.765], [0.467, 0.841, 20.808], [4.22, 4.635, 16.796], [0.016, 6.931, 15.449], [7.466, 7.335, 22.399], [0.456, 3.145, 17.321], [7.439, 9.276, 18.413], [2.219, 9.923, 21.293], [7.554, 8.15, 13.552], [0.57, 5.837, 18.708], [2.189, 4.687, 19.091], [7.944, 10.252, 16.806], [5.678, 1.838, 18.191], [7.775, 3.689, 17.041], [3.977, 0.841, 20.81], [2.219, 8.479, 22.82], [4.009, 0.612, 18.604], [1.131, 5.66, 16.744], [7.467, 0.841, 20.811], [0.472, 3.561, 20.998], [5.716, 8.482, 22.827], [2.223, 4.675, 21.286], [9.22, 6.038, 22.766], [5.722, 3.236, 22.813], [9.054, 8.473, 14.959], [5.595, 2.542, 15.591], [4.256, 6.818, 18.303], [2.043, 10.201, 19.196], [9.693, 3.816, 15.783], [6.058, 9.455, 14.191], [8.655, 3.686, 13.384], [2.481, 9.462, 15.508], [1.006, 0.31, 14.697]]}, "structure_after_r2SCAN": {"cell_angstrom": [10.5, 10.5, 28.0], "elements": "O O Si O O O O O O Si Si O Si Si Si O O O Si O O O Si O O O Si Si O O Si O O O Si O Si O O Si O O O O O Si O Si O Si Si O O Si Si Si O O O O O Si O O O O Si Si O O O O Hf O O Hf Hf O O Hf O O O Hf O O O O O O O O O Hf O O O Hf Hf O O Hf O Hf O O Hf O Hf O Hf O O O Hf O Hf Hf O O O O O Hf Hf O Hf Hf Hf Hf O O O O O O Hf O O O O Hf O O O Ra Ra O Dy O O Dy O", "tags": "011110111000001011111011111000010110111000100010011000110110111011010101211221211111222112112222112221111222212121111222221121121111112211222222111111111", "positions_angstrom": [[4.499, 5.243, 7.998], [2.12, 2.878, 9.716], [9.658, 2.174, 13.413], [8.58, 6.265, 13.202], [6.128, 7.598, 12.414], [5.368, 9.921, 7.828], [0.167, 5.053, 11.938], [8.676, 0.353, 10.076], [0.57, 2.705, 13.98], [0.792, 3.009, 8.648], [7.914, 2.068, 6.374], [8.447, 5.785, 8.507], [2.76, 0.124, 5.634], [0.438, 2.083, 5.863], [7.738, 5.505, 9.928], [2.792, 8.955, 5.22], [3.79, 8.51, 13.592], [1.461, 7.941, 14.156], [1.495, 5.074, 12.861], [8.424, 4.575, 11.027], [8.466, 9.399, 12.326], [0.823, 3.657, 5.479], [6.28, 7.769, 10.837], [5.792, 1.205, 9.76], [7.654, 7.004, 10.469], [6.916, 1.077, 11.952], [2.186, 10.172, 10.784], [3.788, 9.513, 8.021], [1.086, 4.467, 7.929], [6.609, 2.054, 5.369], [2.963, 7.455, 6.051], [5.057, 7.095, 9.965], [4.731, 3.863, 5.744], [4.406, 2.467, 11.47], [4.862, 5.522, 9.535], [4.02, 1.155, 5.215], [3.125, 3.382, 10.906], [2.019, 8.746, 11.59], [6.637, 9.307, 10.434], [8.201, 5.135, 7.05], [9.337, 1.757, 5.621], [6.716, 5.608, 6.481], [9.888, 1.473, 12.006], [8.079, 3.522, 7.078], [2.84, 0.066, 7.253], [6.01, 0.874, 8.243], [6.296, 4.805, 9.735], [5.057, 2.26, 5.901], [9.622, 5.495, 6.28], [10.042, 1.134, 10.42], [5.404, 1.189, 11.301], [3.342, 8.028, 7.528], [1.396, 0.926, 5.173], [5.08, 5.308, 6.468], [2.421, 7.867, 12.872], [9.112, 4.961, 12.435], [7.493, 1.018, 7.564], [0.769, 0.138, 10.082], [9.074, 1.312, 14.661], [1.676, 6.366, 6.068], [3.756, 4.788, 10.434], [4.867, 9.779, 13.471], [10.079, 2.564, 9.619], [4.261, 6.503, 5.67], [3.286, 9.831, 9.59], [0.874, 5.26, 14.348], [0.707, 5.04, 6.417], [7.694, 10.279, 11.215], [0.707, 1.94, 7.445], [2.382, 0.838, 11.902], [5.08, 1.998, 7.514], [4.786, 10.324, 11.94], [9.67, 4.677, 21.317], [9.994, 7.267, 18.221], [7.258, 7.389, 17.908], [4.418, 2.091, 22.422], [7.918, 2.092, 22.424], [4.171, 9.861, 17.104], [6.167, 6.04, 22.797], [0.934, 1.706, 18.748], [6.116, 9.794, 19.209], [2.514, 6.294, 12.492], [2.366, 3.71, 12.366], [8.315, 5.696, 18.046], [0.914, 8.814, 21.041], [9.671, 3.235, 22.846], [4.418, 8.813, 21.038], [6.782, 4.635, 19.072], [4.063, 0.452, 14.307], [4.422, 6.092, 20.839], [0.941, 8.632, 16.503], [9.714, 4.831, 19.198], [7.912, 8.812, 21.039], [9.663, 9.926, 21.324], [7.916, 6.093, 20.839], [9.664, 0.792, 22.797], [3.075, 2.848, 15.252], [9.939, 10.222, 15.745], [6.166, 9.93, 21.327], [7.922, 3.563, 21.031], [2.667, 3.233, 22.84], [0.889, 8.969, 18.542], [3.124, 2.094, 18.161], [2.908, 3.833, 17.078], [9.229, 5.745, 16.153], [0.918, 6.094, 20.837], [6.171, 4.68, 21.316], [6.167, 0.795, 22.803], [0.915, 7.336, 22.427], [9.652, 9.678, 19.305], [4.416, 7.338, 22.427], [0.574, 0.336, 17.39], [9.662, 8.481, 22.851], [2.135, 7.494, 18.853], [2.35, 1.719, 13.793], [9.539, 2.05, 19.044], [7.688, 2.756, 18.891], [0.916, 2.09, 22.421], [2.666, 6.038, 22.793], [4.42, 3.562, 21.029], [2.666, 0.791, 22.794], [0.914, 0.843, 20.838], [4.627, 4.61, 16.777], [0.296, 6.902, 15.561], [7.913, 7.337, 22.428], [0.846, 3.192, 17.371], [7.867, 9.155, 18.516], [2.666, 9.925, 21.322], [7.753, 8.123, 13.59], [1.001, 5.856, 18.73], [2.602, 4.687, 19.103], [8.346, 10.154, 16.919], [6.081, 1.781, 18.204], [8.165, 3.605, 17.115], [4.424, 0.843, 20.84], [2.666, 8.48, 22.85], [4.426, 0.577, 18.609], [1.55, 5.706, 16.748], [7.914, 0.843, 20.84], [0.918, 3.563, 21.027], [6.163, 8.484, 22.856], [2.67, 4.677, 21.316], [9.667, 6.04, 22.795], [6.169, 3.237, 22.842], [9.303, 8.433, 14.944], [5.938, 2.588, 15.599], [4.653, 6.833, 18.308], [2.454, 10.226, 19.228], [10.024, 3.743, 15.831], [6.257, 9.431, 14.203], [8.824, 3.616, 13.4], [2.775, 9.454, 15.551], [1.301, 0.312, 14.745]]}, "notes_on_the_results": {"known_limit": "Where our DFT code holds a lanthanide's 4f shell in the core, it uses pslibrary's PAW files with an added f projector. That projector was set by agreement with VASP, so a repeat in VASP isn't wholly independent. "}, "run_times": ["melt and quench of 2 cells with the learned potential PET-MAD, 64 runs (153 atoms): 2,595 to 5,361 s each on 4 vCPUs (AMD EPYC, Intel Xeon).", "r²SCAN relaxation in our DFT code, 128 runs (153 atoms): 208 to 2,687 s each on 16 vCPUs (AMD EPYC, Intel Xeon).", "HSE06 single point in our DFT code, 4 runs (153 atoms): 413 to 945 s each on 16 vCPUs (AMD EPYC, Intel Xeon)."]}